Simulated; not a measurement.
{"formula": "Ca3HfRh4", "space_group": "P4/mmm", "property": "Bader charges", "method": {"name": "r²SCAN, with Bader's analysis of the density", "program": "our DFT code", "known_error": "In our tests on over 100 crystals, our DFT code's and VASP's mean charges of an element differed by 0.01 e in the median, and by about 0.3 e at most, in perchlorates, where our DFT code's match a calculation with all the electrons."}, "notes": ["Sites are numbered by element in the order of the structure's list, and are given only where an element's atoms differ by 0.05 e or more.", "A Bader charge is not an oxidation state: in a salt it's usually smaller, and in an alloy it also counts how the atoms share the space.", "Our own script averages the atoms' charges, and gives any maximum of the density on a bond between two like atoms of a non-metal or metalloid to those atoms.", "Electrons between the atoms, as in an electride, count as an atom's unless the density has a maximum there.", "The values leave out spin–orbit coupling."], "values": {"mean_charges_e": {"Ca": 1.26, "Hf": 1.68, "Rh": -1.36}, "charges_of_unlike_sites_e": {"Rh1": -1.32, "Rh2": -1.4}, "mean_basin_volumes_Å3": {"Ca": 12.6, "Hf": 13.2, "Rh": 25.1}}, "structure": {"cell": {"a": 3.3, "c": 13.904}, "sites": [["Ca", "1a", 0, 0, 0], ["Ca", "2g", 0, 0, 0.2506], ["Hf", "1b", 0, 0, 0.5], ["Rh", "2h", 0.5, 0.5, 0.127], ["Rh", "2h", 0.5, 0.5, 0.394]], "relaxed_in": "r²SCAN", "starting_structure": "a calculated one from the Alexandria database"}, "ground_state": {"method": "r²SCAN", "program": "our DFT code", "energy_above_hull_meV_per_atom": 61, "magnetic_order": "none"}, "run_times": {"this_property": ["Our DFT code, r²SCAN single point with Bader charges (8 atoms, 576 k-points): 28 s on 4 vCPUs (AMD EPYC)."]}}